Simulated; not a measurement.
{"formula": "SrLa2Pd9", "space_group": "R-3m", "property": "Bader charges", "method": {"name": "r²SCAN, with Bader's analysis of the density", "program": "our DFT code", "known_error": "In our tests on over 100 crystals, our DFT code's and VASP's mean charges of an element differed by 0.01 e in the median, and by about 0.3 e at most, in perchlorates, where our DFT code's match a calculation with all the electrons."}, "notes": ["Sites are numbered by element in the order of the structure's list, and are given only where an element's atoms differ by 0.05 e or more.", "A Bader charge is not an oxidation state: in a salt it's usually smaller, and in an alloy it also counts how the atoms share the space.", "Our own script averages the atoms' charges, and gives any maximum of the density on a bond between two like atoms of a non-metal or metalloid to those atoms.", "Electrons between the atoms, as in an electride, count as an atom's unless the density has a maximum there."], "values": {"mean_charges_e": {"Sr": 1.41, "La": 1.5, "Pd": -0.49}, "charges_of_unlike_sites_e": {"Pd1": -0.59, "Pd2": -0.36, "Pd3": -0.51}, "mean_basin_volumes_Å3": {"Sr": 17.9, "La": 20.8, "Pd": 19.1}}, "structure": {"cell": {"a": 5.444, "c": 27.042}, "sites": [["Sr", "3a", 0, 0, 0], ["La", "6c", 0, 0, 0.1369], ["Pd", "3b", 0, 0, 0.5], ["Pd", "6c", 0, 0, 0.3329], ["Pd", "18h", 0.1654, 0.8346, 0.249]], "relaxed_in": "r²SCAN", "starting_structure": "a calculated one from the Alexandria database"}, "ground_state": {"method": "r²SCAN", "program": "our DFT code", "energy_above_hull_meV_per_atom": 32, "magnetic_order": "none"}, "run_times": {"this_property": ["Our DFT code, r²SCAN single point with Bader charges (12 atoms, 500 k-points): 52 s on 4 vCPUs (Intel Xeon)."]}}